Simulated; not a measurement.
{"formula": "CrIr2Pd", "space_group": "R-3m", "property": "altermagnetism and spin splitting", "method": {"name": "r²SCAN", "program": "dft", "known_error": "Its classing of a given order agreed with a second analysis for all 137 antiferromagnets in our tests, so it is as sure as the calculated order and structure."}, "notes": ["The values leave out spin–orbit coupling.", "The remaining notes are on the crystal's structure and ground state.", "r²SCAN puts the magnetic metals Cr, Fe and Co too low in energy beside many of their compounds, so one that has been made can seem unstable, most of all where that element is among its competing phases.", "r²SCAN can give a metal moments that are too large, or that the real one lacks, and can choose the wrong order."], "caution": "The crystal's structure or ground state is in some doubt; see the notes after the results.", "structure": {"cell": {"a": 2.716, "c": 26.403}, "sites": [["Cr", "3a", 0, 0, 0], ["Ir", "6c", 0, 0, 0.2555], ["Pd", "3b", 0, 0, 0.5]], "relaxed_in": "r²SCAN", "starting_structure": "a calculated one from the Alexandria database"}, "values": {"is_altermagnet": false, "largest_spin_moment_within_a_sphere_μB": 2.35}, "ground_state": {"method": "r²SCAN", "program": "dft", "energy_above_hull_meV_per_atom": 109, "magnetic_order": "antiferromagnetic"}, "notes_on_the_results": {"notes": ["In the calculated order, spins are opposed in 2/3 of the Cr–Cr pairs at 2.72 Å. The real crystal's pattern can be another.", "It isn't an altermagnet, since a translation takes one spin's atoms to the other's, which makes the two spins' bands the same at every k-point. None of the orders that were searched is one.", "The remaining notes are on the crystal's structure and ground state.", "In its magnetic order, a distortion strains the crystal by up to 0.8% and shifts atoms by up to 0.02 Å, which is averaged out in the structure that is given."]}}